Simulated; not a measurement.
{"formula": "KAgPd2F8", "space_group": "P2/m", "property": "electric field gradients and quadrupole couplings", "method": {"name": "r²SCAN", "program": "dft", "known_error": "In our tests on 74 crystals, none a known magnet or with a U, 83 quadrupole couplings lay typically 10% from the measured ones, but small ones can be far off, and in four salts with nearly degenerate d orbitals Fe's Mössbauer splittings were mostly 1.6 to 3 times too large."}, "notes": ["The gradients are for atoms at rest. Vzz is the tensor's principal value of largest size. A coupling is the size of eQVzz/h, for the isotope's tabulated quadrupole moment Q (Stone, IAEA, INDC(NDS)-0833, 2021). A site's number counts its element's sites in the structure's order.", "The gradients are those of the magnetic state, whose order, uneven filling of the orbitals or slight distortion can give a site a gradient or an asymmetry that the structure's symmetry forbids. Where it makes a site's atoms differ, the largest is given. An NQR line leaves out the hyperfine field of that order, which would split it.", "The remaining notes are on the crystal's structure and ground state.", "r²SCAN can choose the wrong magnetic order, or give one to a crystal that really has none."], "caution": "Some of these results are doubtful; see the notes after them.", "values": {"sites": {"K": {"Vzz_1e21_V_per_m2": -1.24, "asymmetry": 0.77, "Vzz_axis": "at 46° to its shortest bond (to F)", "isotope": "39K", "quadrupole_coupling_size_MHz": 1.8, "highest_NQR_line_MHz": 0.987}, "Ag": {"Vzz_1e21_V_per_m2": 5.47, "asymmetry": 0.91}, "Pd": {"Vzz_1e21_V_per_m2": null}, "F1": {"Vzz_1e21_V_per_m2": 14.8, "asymmetry": 0.59}, "F2": {"Vzz_1e21_V_per_m2": -13.8, "asymmetry": 0.56}, "F3": {"Vzz_1e21_V_per_m2": 20.8, "asymmetry": 0.08}}}, "structure": {"cell": {"a": 5.215, "b": 6.766, "c": 5.295, "beta": 91.63}, "sites": [["K", "1a", 0, 0, 0], ["Ag", "1b", 0, 0.5, 0], ["Pd", "2l", 0.5, 0.2549, 0.5], ["F", "2m", 0.3232, 0, 0.6457], ["F", "2n", 0.3143, 0.5, 0.6573], ["F", "4o", 0.253, 0.2665, 0.2207]], "relaxed_in": "r²SCAN", "starting_structure": "a calculated one from the Alexandria database"}, "ground_state": {"method": "r²SCAN", "program": "dft", "energy_above_hull_meV_per_atom": 64, "magnetic_order": "antiferromagnetic"}, "notes_on_the_results": {"notes": ["In 10²¹ V/m², Vzz comes out as −9.2 (asymmetry 0.64) at Pd. That isn't given as a value, since it's what is left of large parts that cancel, on which our codes have disagreed.", "Where the asymmetry is near 1, Vzz's sign and axis say little.", "The remaining notes are on the crystal's structure and ground state.", "Without a U, the gap in r²SCAN of a compound with moments on an open d shell can be several times too narrow."]}, "run_times": {"this_property": ["r²SCAN single point with electric field gradients (24 atoms, 108 k-points, spin-polarised): 31 s on 16 vCPUs (Intel Xeon)."]}}